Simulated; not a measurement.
{"formula": "Sc3PtAl3Sn2", "space_group": "P-62m", "property": "plasma frequency and Fermi velocity", "method": {"name": "r²SCAN", "program": "The DFT code and BoltzTraP2 26.3.1", "known_error": "In our tests on 28 metals, its plasma frequencies missed the measured ones by 13% in the median and were mostly too high, most of all in the magnets Fe and FeSn, at 1.7 and 2.6 times the measured."}, "notes": ["BoltzTraP2 interpolated the bands from 126 irreducible k-points. The sums over the Fermi surface are at 300 K, without spin–orbit coupling. The plasma frequency is Drude's, unscreened. All electrons are taken to have one mean free path λ, which isn't calculated. Correlations that make electrons heavier are left out."], "values": {"plasma_frequency_eV": 3.22, "rms_fermi_velocity_1e5_m_per_s": 3.75, "resistivity_times_mean_free_path_1e-16_ohm_m2": 20.1, "lowest_plasma_frequency_eV": 2.64, "highest_plasma_frequency_eV": 3.47, "resistivity_times_mean_free_path_along_best_axis_1e-16_ohm_m2": 17.7, "resistivity_times_mean_free_path_along_worst_axis_1e-16_ohm_m2": 27.4}, "structure": {"cell": {"a": 7.004, "c": 4.146}, "sites": [["Sc", "3f", 0.3975, 0, 0], ["Pt", "1a", 0, 0, 0], ["Al", "3g", 0.7724, 0, 0.5], ["Sn", "2d", "1/3", "2/3", 0.5]], "relaxed_in": "r²SCAN", "starting_structure": "a calculated one from the Alexandria database"}, "ground_state": {"method": "r²SCAN", "program": "dft", "energy_above_hull_meV_per_atom": 27, "magnetic_order": "none"}, "notes_on_the_results": {"notes": ["The plasma frequency is 3.47 eV in the ab plane and 2.64 along c, with a root mean square of 3.22. On their own k-mesh, these sums have 0.55 states per eV and atom at the Fermi level.", "The resistivity times λ is 17.7 × 10⁻¹⁶ Ω m² in the ab plane and 27.4 along c, with a harmonic mean of 20.1."]}, "run_times": {"this_property": ["r²SCAN single point with band energies (9 atoms, 360 k-points, bands at 48 k-points): 20 s on 4 vCPUs (AMD EPYC).", "r²SCAN single point with band energies, 2 runs (9 atoms, 360 k-points): 10 s (bands at 126 k-points) and 14 s (bands at 320 k-points) on 16 vCPUs (AMD EPYC).", "BoltzTraP2, band interpolation and Boltzmann transport, 2 runs (9 atoms, 3 bands): 4 s (48 irreducible k-points) and 4 s (126 irreducible k-points) on 4 vCPUs (AMD EPYC).", "Together these used 8.3 vCPU-minutes."]}}